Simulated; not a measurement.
{"formula": "K2CaCeO4", "space_group": "P2/m", "property": "spin–orbit splittings at the band edges", "method": {"name": "r²SCAN with spin–orbit coupling", "program": "dft", "known_error": "In our tests on 11 semiconductors with no atom heavier than tellurium, r²SCAN's split-off energies were typically 5% under the measured ones (in Carrier and Wei, arXiv:cond-mat/0403409), while its gaps are usually too narrow, and its spin splittings have had only one test against measurement (Sakano et al., arXiv:1205.3005)."}, "notes": ["The bands, and so the gap, were made self-consistent with spin–orbit coupling, with no atom moved.", "The crystal has an inversion, which with time reversal keeps every level twofold, so no band's spins are split.", "Coordinates of k are in the reciprocal axes of the conventional cell.", "The remaining notes are on the crystal's structure and ground state.", "The gap in r²SCAN is typically 20 to 30% too narrow, by our tests."], "values": {"r²SCAN_gap_without_the_coupling_eV": 2.44, "r²SCAN_gap_with_the_coupling_eV": 2.36, "valence_top_at": "zone-boundary point k = (0.5, 0.5, −0.5)", "conduction_bottom_at": "zone-boundary point k = (0.5, 0, −0.5)", "valence_spin_splitting_meV": 0, "valence_spin_splitting_coefficient_α_eV_Å": 0, "conduction_spin_splitting_meV": 0, "conduction_spin_splitting_coefficient_α_eV_Å": 0}, "structure": {"cell": {"a": 6.021, "b": 3.567, "c": 6.478, "beta": 107.92}, "sites": [["K", "1a", 0, 0, 0], ["K", "1e", 0.5, 0.5, 0], ["Ca", "1f", 0, 0.5, 0.5], ["Ce", "1g", 0.5, 0, 0.5], ["O", "2m", 0.2505, 0, 0.6863], ["O", "2n", 0.2811, 0.5, 0.309]], "relaxed_in": "r²SCAN", "starting_structure": "a calculated one from the Alexandria database"}, "ground_state": {"method": "r²SCAN", "program": "dft", "energy_above_hull_meV_per_atom": 2, "magnetic_order": "none"}, "notes_on_the_results": {"notes": ["Without the coupling, neither edge is a threefold level that lies clear of the other bands, so no split-off energy is given."]}, "run_times": {"this_property": ["r²SCAN+SOC single point with band energies (8 atoms, 72 k-points, with a search for the band edges over many further k-points): 11 s on 16 vCPUs (Intel Xeon)."]}}